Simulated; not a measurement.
{"formula": "Na3Sr3TcO8", "space_group": "R-3m", "property": "refractive index and optical absorption", "method": {"name": "r²SCAN by independent particles, moved to HSE06's gap, without excitons, local fields, phonons or spin–orbit coupling", "program": "dft", "known_error": "In our tests on 54 crystals with direct gaps over 1.2 eV, it missed the refractive index measured below the gap by 3% on average, while Abbe numbers were about a quarter too high, and absorption near the edge was often only half the measured."}, "notes": ["The onsets share the error of HSE06's gap. In our tests on 150 semiconductors to which it gave 1 to 4 eV, HSE06 missed the measured gap by 0.3 eV on average, and was up to about 1 eV too narrow in ionic ones."], "caution": "Some of these results are doubtful; see the notes after them.", "values": {"refractive_index_at_long_wavelengths": 2.17, "electronic_permittivity": 4.7, "refractive_index_at_589_nm": 2.94, "refractive_index_at_589_nm_by_polarisation": {"across c": 2.95, "along c": 2.93}, "birefringence_at_long_wavelengths": 0.042, "birefringence_at_589_nm": 0.018, "abbe_number": null, "onset_of_direct_absorption_at_1_per_μm_eV": 1.8, "onset_above_band_gap_eV": 0.02, "onset_of_direct_absorption_at_10_per_μm_eV": 2.0, "direct_absorption_at_589_nm_per_μm": 17, "efficiency_of_an_ideal_solar_cell_0.5_μm_thick_by_direct_absorption_percent": 23.7}, "structure": {"cell": {"a": 7.007, "c": 16.431}, "sites": [["Na", "9d", 0.5, 0, 0.5], ["Sr", "9e", 0.5, 0, 0], ["Tc", "3a", 0, 0, 0], ["O", "6c", 0, 0, 0.2539], ["O", "18h", 0.1283, 0.8717, 0.0656]], "relaxed_in": "r²SCAN", "starting_structure": "a calculated one from the Alexandria database"}, "ground_state": {"method": "r²SCAN", "program": "dft", "energy_above_hull_meV_per_atom": 81, "magnetic_order": "none"}, "notes_on_the_results": {"notes": ["Every transition is moved up by 0.79 eV, which makes the least direct gap 1.78 eV, as in HSE06. That is also its band gap.", "The transition across r²SCAN's least direct gap, at Γ, is weak: its Kane energy 2|p|²/m is 0.08 eV, as a mean over polarisations (0.11 across c and 0.01 along c). Several states lie at each end, and the Kane energy is summed over those at one end. The first transition at that point whose mean Kane energy is 1 eV or more lies 1.56 eV higher.", "Some polarisation reaches 1 per μm at 1.79 eV, and at 1.88 eV all of them do, a spread of 0.09 eV. By axis, it is first reached at 1.79 eV across c and 1.88 eV along c.", "Up to 9 eV, the mean ε₂, smoothed by 0.1 eV, has 6 peaks, of which the lowest in energy and the most prominent are 5.3 at 2.2 eV, 6.5 at 3.5 eV, 2.5 at 5.3 eV and 4.2 at 7.9 eV.", "Light of 589 nm lies above the direct gap, so the index there is the real part of a complex one, which we haven't tested and which can change fast with the wavelength. The mean index doesn't rise from 656 nm to 486, where it is 2.82 and 1.94, so it has no Abbe number.", "Sunlight (AM1.5G) offers 20.1 mA/cm² above the band gap of 1.78 eV, of which a film 500 nm thick on a mirror, with no reflection at its front, absorbs 17.4. With only the radiative loss of a perfect absorber with that gap, a film's efficiency would be 23.7%.", "Spin–orbit coupling, which is left out, narrows the band gap by 0.05 eV, and may move the onsets by as much.", "The remaining notes are on the crystal's structure and ground state.", "At its size, the gap in r²SCAN is typically 20 to 40% too narrow, by our tests, and can be under half the real one."]}, "run_times": {"this_property": ["HSE06 single point (15 atoms, 4×4×4 k-mesh): 19 s on 16 vCPUs (Intel Xeon).", "r²SCAN single point with independent-particle optics (15 atoms, 5×5×5 k-mesh, 129 bands, k·p interpolation between the k-points): 48 s on 4 vCPUs (Intel Xeon).", "r²SCAN single point with independent-particle optics (15 atoms, 5×5×5 k-mesh, 1 k-point for the optics, 41 empty bands): 24 s on 4 vCPUs (Intel Xeon).", "Together these used 9.9 vCPU-minutes."]}}